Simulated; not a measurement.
{"formula": "Eu2AgTe4", "space_group": "P-4m2", "property": "relaxed structure and formation energy", "method": {"name": "r²SCAN+rVV10", "program": "dft"}, "notes": ["A learned potential took the relaxation's first steps, and DFT finished it. No distortion of lower symmetry was looked for, except any that an order of spins or orbitals brings, so the crystal may be unstable against one.", "The values with spin–orbit coupling rest on a further run, with no atom moved and the spins started along c. All the others leave it out.", "The hull is built from a list of measured and predicted phases of these elements, in the same method. Most of those were relaxed by a learned potential and then loosely by DFT, which in a few left the potential's cell as it was.", "In our tests the cohesive energies of 22 transition metals missed by 0.4 eV per atom on average, and a compound carries its elements' errors in proportion.", "The states at the Fermi level are averaged over about 0.1 eV.", "A label such as Te1 counts that element's sites, in the structure's order.", "Our list of phases has no other structure of this formula, so none was compared.", "r²SCAN puts Eu's filled 4f levels too high, which narrows the gap of a compound of divalent Eu or closes it, and its volume can be 5% too small."], "caution": "Some of these results are doubtful; see the notes after them.", "structure": {"cell": {"a": 4.458, "c": 10.46}, "sites": [["Ag", "1a", 0, 0, 0], ["Eu", "2g", 0, 0.5, 0.2538], ["Te", "1c", 0.5, 0.5, 0.5], ["Te", "1d", 0, 0, 0.5], ["Te", "2g", 0, 0.5, 0.839]], "relaxed_in": "r²SCAN+rVV10", "before_relaxation": {"source": "a calculated one, made by putting other elements into a structure from the Materials Project or the Crystallography Open Database and relaxing it with the learned potential PET-OMat", "space_group": "P-4m2", "cell": {"a": 4.493, "c": 10.626}, "sites": [["Ag", "1a", 0, 0, 0], ["Eu", "2g", 0, 0.5, 0.2561], ["Te", "1c", 0.5, 0.5, 0.5], ["Te", "1d", 0, 0, 0.5], ["Te", "2g", 0, 0.5, 0.8362]]}}, "values": {"formation_energy_eV_per_atom": -1.171, "energy_above_hull_meV_per_atom": 0, "cohesive_energy_eV_per_atom": 3.74, "band_gap_eV": 0.0, "states_at_fermi_level_per_eV_per_atom": 0.79, "unenhanced_sommerfeld_coefficient_mJ_per_K2_per_mol_of_atoms": 1.86, "density_g_per_cm3": 7.37, "volume_Å3_per_atom": 29.69, "magnetic_order": "ferromagnetic", "kind_of_order_is_decided_in_this_method": true, "net_moment_μB_per_formula_unit": 13.47, "formation_energy_with_spin_orbit_eV_per_atom": -1.172, "band_gap_with_spin_orbit_eV": 0.0, "states_at_fermi_level_with_spin_orbit_per_eV_per_atom": 0.92, "dimensions_of_bonding": 3, "is_polar": false, "nearest_neighbours_Å": {"Ag–Te": 2.79, "Te–Te": 3.15, "Eu–Te": 3.3}, "neighbours": {"Ag": "4 Te at 2.79 Å and 4 Eu at 3.47 Å [AgTe₄ tetrahedron]", "Eu": "8 Te (4 at 3.30 and 4 at 3.41 Å) and 2 Ag at 3.47 Å", "Te1": "4 Te at 3.15 Å and 4 Eu at 3.41 Å", "Te2": "4 Te at 3.15 Å and 4 Eu at 3.41 Å", "Te3": "2 Ag at 2.79 Å (106° apart) and 4 Eu at 3.30 Å"}, "lowest_mixture_of_other_formulas": [{"formula": "EuAgTe2", "space_group": "P2_1/c", "share_of_atoms": 0.571, "formation_energy_eV_per_atom": -1.043, "structure_is_by_analogy": true}, {"formula": "EuTe2", "space_group": "P4/nmm", "share_of_atoms": 0.429, "formation_energy_eV_per_atom": -1.341, "structure_is_by_analogy": true}], "energy_above_that_mixture_meV_per_atom": 0}, "notes_on_the_results": {"notes": ["Through its 4 Te, Ag shares edges with 4 Eu, and corners with 4 Ag (Ag–Te–Ag 106°) and 8 Eu. Through its 8 Te, Eu shares faces with 4 Eu, edges with 2 Ag and 4 Eu, and corners with 4 Ag and 4 Eu.", "The formation energy is relative to fcc Ag, distorted bcc Eu (antiferromagnetic in r²SCAN+rVV10) and trigonal Te.", "The relaxed crystal is itself among the listed phases, one built by analogy with a form of Eu₂CuTe₄.", "r²SCAN+rVV10 can choose the wrong magnetic order in a metal."], "on_the_method": {"known_error": "On compounds with a large volume per atom in our tests, it missed measured formation enthalpies by 0.06 eV per atom and volumes by 1.7% on average. Its competing phases and elements may have used any of our builds. Put on one zero, their energies agreed within 0.13 meV per atom in nine of ten, but about one magnetic run in fifty ended in another state."}}, "run_times": {"relaxation_and_ground_state": ["r²SCAN+rVV10 single point, 2 runs (7 atoms, spin-polarised): 18 s (75 k-points) and 33 s (256 k-points, light settings) on 4 vCPUs (Intel Xeon).", "r²SCAN+rVV10 single point, 11 runs (spin-polarised): from 14 s (14 atoms, 128 k-points, light settings) to 1.9 min (28 atoms, 64 k-points, light settings) on 16 vCPUs, summing to 8.0 min.", "r²SCAN+rVV10 relaxation, 4 runs (spin-polarised): from 23 s (7 atoms, 196 k-points, 5 steps) to 77 s (14 atoms, 256 k-points, 4 steps) on 16 vCPUs, summing to 2.8 min.", "r²SCAN+rVV10 single point with band energies (7 atoms, 512 k-points, bands at 121 k-points, spin-polarised): 57 s on 16 vCPUs (Intel Xeon).", "r²SCAN+rVV10 single point with density of states (7 atoms, 147 k-points, 1,176-point k-mesh for the density of states, spin-polarised): 23 s on 16 vCPUs (Intel Xeon).", "r²SCAN+rVV10+SOC single point with density of states (7 atoms, 147 k-points, 1,176-point k-mesh for the density of states): 56 s on 16 vCPUs (Intel Xeon).", "Together these used 3.5 vCPU-hours."]}}